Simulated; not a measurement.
{"formula": "Rb2CdZn2Se4", "space_group": "C2/m", "property": "effective masses", "method": {"name": "r²SCAN+rVV10 without spin–orbit coupling or phonons, as the bare bands' conductivity masses, averaged over each edge's carriers at 300 K", "program": "The DFT code and BoltzTraP2 26.3.1", "known_error": "In our tests against HSE06 with spin–orbit coupling, r²SCAN's mean masses were 8% off for the electrons of 12 semiconductors and 13% off for the holes of nine, which were mostly too light."}, "notes": ["A carrier's mass is the harmonic mean over directions.", "The distance to the next band is the least at one k-point, among the states within 0.1 eV of the edge.", "The remaining notes are on the crystal's structure and ground state.", "The gap in r²SCAN+rVV10 is typically 20 to 30% too narrow, by our tests."], "structure": {"cell": {"a": 16.076, "b": 4.034, "c": 7.827, "beta": 108.55}, "sites": [["Rb", "4i", 0.1253, 0, 0.5368], ["Cd", "2a", 0, 0, 0], ["Zn", "4i", 0.3275, 0, 0.018], ["Se", "4i", 0.211, 0, 0.1786], ["Se", "4i", 0.4759, 0, 0.2218]], "relaxed_in": "r²SCAN+rVV10", "starting_structure": "a calculated one from the Alexandria database"}, "values": {"electron_mass_mₑ": 0.21, "electron_masses_by_direction_mₑ": {"along b": 0.2, "at 22° from c": 0.21, "at 12° from [101]": 0.23}, "electron_density_of_states_mass_mₑ": 0.21, "effective_density_of_conduction_states_at_300_K_per_cm3": 2.4e+18, "conduction_bottom_at": "Γ", "distance_to_the_next_conduction_band_eV": 0.68, "hole_mass_mₑ": 0.87, "hole_masses_by_direction_mₑ": {"along b": 0.32, "at 3° from c": 3.2, "at 3° from the normal to the bc plane": 18}, "hole_density_of_states_mass_mₑ": 3.2, "effective_density_of_valence_states_at_300_K_per_cm3": 1.4e+20, "valence_top_at": "Γ", "distance_to_the_next_valence_band_eV": 0.47}, "ground_state": {"method": "r²SCAN+rVV10", "program": "dft", "energy_above_hull_meV_per_atom": 18, "magnetic_order": "none"}, "run_times": {"this_property": ["r²SCAN+rVV10 single point with band energies, 5 runs (9 atoms, 36 k-points): from 8 s (bands at 69 k-points) to 33 s (bands at 320 k-points) on 16 vCPUs (Intel Xeon), summing to 76 s.", "BoltzTraP2, band interpolation and Boltzmann transport (9 atoms, 2 bands, 588 irreducible k-points): 4 s on 4 vCPUs (AMD EPYC).", "Together these used 21 vCPU-minutes."]}}